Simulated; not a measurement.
{"formula": "AuZnIn", "space_group": "F-43m", "property": "plasma frequency and Fermi velocity", "method": {"name": "r²SCAN", "program": "The DFT code and BoltzTraP2 26.3.1", "known_error": "In our tests on 28 metals, its plasma frequencies missed the measured ones by 13% in the median and were mostly too high, most of all in the magnets Fe and FeSn, at 1.7 and 2.6 times the measured."}, "notes": ["BoltzTraP2 interpolated the bands from 120 irreducible k-points. The sums over the Fermi surface are at 300 K, without spin–orbit coupling. The plasma frequency is Drude's, unscreened. All electrons are taken to have one mean free path λ, which isn't calculated. Correlations that make electrons heavier are left out."], "values": {"plasma_frequency_eV": 8.62, "rms_fermi_velocity_1e5_m_per_s": 13.4, "resistivity_times_mean_free_path_1e-16_ohm_m2": 9.12}, "structure": {"cell": {"a": 6.301}, "sites": [["Au", "4a", 0, 0, 0], ["Zn", "4c", 0.25, 0.25, 0.25], ["In", "4d", 0.75, 0.75, 0.75]], "relaxed_in": "r²SCAN", "starting_structure": "a calculated one from the Open Quantum Materials Database"}, "ground_state": {"method": "r²SCAN", "program": "dft", "energy_above_hull_meV_per_atom": 28, "magnetic_order": "none"}, "notes_on_the_results": {"notes": ["On their own k-mesh, these sums have 0.33 states per eV and atom at the Fermi level."]}, "run_times": {"this_property": ["r²SCAN single point with band energies, 3 runs (3 atoms, 9×9×9 k-mesh): from 8 s (bands at 56 k-points) to 14 s (bands at 320 k-points) on 4 vCPUs (AMD EPYC), summing to 31 s.", "BoltzTraP2, band interpolation and Boltzmann transport, 2 runs (3 atoms, 3 bands): 8 s (56 irreducible k-points) and 8 s (120 irreducible k-points) on 4 vCPUs (AMD EPYC).", "Together these used 3.1 vCPU-minutes."]}}